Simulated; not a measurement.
{"subject": "Diffusion of one Ag adatom at a close-packed step of V(110)", "series": ["Adatoms at a close-packed step of V(110), in which the adatom changes", "Ag adatoms at a close-packed step of metals' bcc (110) faces, in which the substrate's metal changes"], "substrate": "The cell has V₈₀ and one adatom, in 10.25 × 11.07 Å at 90°, and is 24.1 Å high. It was cut from the bcc crystal (a = 2.959 Å in PBEsol), with close-packed rows along x, and its lowest 40 atoms are held. The slab is the vicinal (5 4 1) face, whose straight steps have no kinks and lie only four or five rows apart. In PBEsol the slab's moments of over 0.3 μB are all parallel. The clean slab was relaxed in each semilocal method, also from one random shake, which found nothing lower by over 0.02 eV. No other reconstruction was tried, whatever the real face does.", "method": {"PBEsol": "Plane-wave PAW in the DFT code, with a cutoff of 420 eV (the middle of a smooth one), 3 × 3 k-points centred on Γ, Gaussian smearing of 0.15 eV extrapolated to zero, and a dipole correction. Spin is collinear, with a free moment. Each site and saddle is converged to 0.03 eV/Å on DFT's own forces, and each saddle's DFT curvature along its path is negative or nearly zero, unless a doubt says otherwise. Forces had an SCF tolerance of 1e-6 eV an atom, which is looser than the default. Each energy had the default, and the program's search for lower electronic states. In a magnetic slab that search keeps the order of the slab's moments.", "r²SCAN+rVV10": "Converged in the same way at its own lattice constant (+0.6%), with a cutoff of 450 eV. Its points began at PBEsol's, and it had no search of its own for other sites or paths.", "RPBE": "Converged in the same way at its own lattice constant (+2.1%), with a cutoff of 420 eV. Its points began at PBEsol's, and it had no search of its own for other sites or paths.", "search": "The learned potential PET-OMat-S v1.0.0 and then PET-MAD-S v1.6.0, corrected to this case's 50 PBEsol points, proposed the structures. From 21 unlike places it found 4 sites and traced 5 paths between sites, and 2 exchanges with one surface atom, of which DFT followed the lowest if it came within about 0.6 eV of the hops. Every energy here is DFT's, but which sites a saddle joins, and the stability of each point in other directions, rest on that corrected potential.", "left_out": "The energies have no zero-point or thermal part, and no spin–orbit coupling. The cell is neutral, and the surface has no defects but those named."}, "known_errors": ["Against 5 measured barriers along steps, r²SCAN+rVV10's median error is 35% (0.27 eV), and against 10 measured Ehrlich–Schwoebel barriers it is 0.15 eV (120% of their mean size), with 0.68 eV the worst. PBEsol's are 39% and 136%, and RPBE's 30% and 98%. Always guessing the median measured value would err by 18% and 0.05 eV (44%), so both miss our marks. It was noticed afterwards that one measured descent probably counts from a trap at the step's brink. Counted so, r²SCAN+rVV10's median error falls to 0.10 eV (85%), which still misses. Real steps have kinks, at which descent can be easier. On flat faces, mostly of metals, r²SCAN+rVV10's barriers have a median error of 26% against 87 measurements, which misses our mark of 20%.", "Against 26 measured adsorption energies of metal atoms, nearly all on metals, r²SCAN+rVV10's median error is 26% (0.53 eV; always guessing the measured median gives 15%), and it binds too strongly in 21. That misses our mark of 10%.", "A harder search from other starts, begun on another potential, was made for 7 random cases of this sort (1 slower one had not ended, and may do worse). It changed none of 27 barriers by over 0.03 eV, and 1 more had a value in only one of the searches. Rearranged structures are only met by chance, and it met one over 0.1 eV below the usual search's lowest in none of those cases.", "In 4 random cases at steps, one more layer with a finer k-mesh and more vacuum changed barriers by a mean of 0.02 eV (4% of their mean size) and at most 0.05 eV, and adsorption energies by a mean of 0.01 eV (1% or less of their mean size) and at most 0.01 eV. It changed one case's Ehrlich–Schwoebel barriers by more, from +0.09 to -0.06 eV by a hop, and from -0.07 to -0.16 by exchange. Wider terraces weren't tried. "], "meanings": "An adsorption energy is from the clean slab and the free atom, and is negative where the atom binds. The terrace's hop runs along the step, between the first and second rows behind the edge's own. A barrier for descending counts from the lowest site at the brink, or from the terrace's if the brink has none. An Ehrlich–Schwoebel barrier is the descent's saddle less that of the terrace's hop. In an exchange the adatom takes the place of an atom of the edge, and pushes it out to the step's foot. Exchange on the terrace and along the foot isn't covered, though on some (100) faces it is the terrace's easier move.", "doubts": ["Some of these results are doubtful; see the notes after them."], "energies_eV": {"barrier for hopping on the terrace": {"PBEsol": 0.208, "r²SCAN+rVV10": 0.152, "RPBE": 0.171}, "barrier for hopping along the step's foot": {"PBEsol": 0.2, "r²SCAN+rVV10": 0.128, "RPBE": 0.157}, "barrier for descending by a hop": {"PBEsol": 0.648, "r²SCAN+rVV10": 0.924, "RPBE": 0.544}, "Ehrlich–Schwoebel barrier, by a hop": {"PBEsol": 0.596, "r²SCAN+rVV10": 0.834, "RPBE": 0.507}, "barrier for descending by exchange": {"PBEsol": 0.615, "r²SCAN+rVV10": 0.452, "RPBE": 0.539}, "Ehrlich–Schwoebel barrier, by exchange": {"PBEsol": 0.564, "r²SCAN+rVV10": 0.362, "RPBE": 0.502}, "energy at the step's foot, from the terrace": {"PBEsol": -0.313, "r²SCAN+rVV10": -0.218, "RPBE": -0.143}, "adsorption energy at the step's foot": {"PBEsol": -3.565, "r²SCAN+rVV10": -3.443, "RPBE": -2.643}}, "agreement_between_methods": ["The barrier for hopping along the step's foot spans 0.072 eV among these 3 methods, or 45% of their mean size.", "The adsorption energy at the step's foot spans 0.922 eV among these 3 methods, or 29% of their mean size.", "Of descent by a hop and descent by exchange, descent by exchange is lower in PBEsol and r²SCAN+rVV10, while the two lie within 0.02 eV in RPBE.", "They agree on the sign of each energy that more than one of them gives."], "rates_per_second": {"about": "At 25, 100, 250 and 400 °C, for crossing one copy of that saddle from the site that its barrier counts from, by transition-state theory with no tunnelling or recrossing. Every method takes PBEsol's prefactors, which treat the adatom alone, on a held slab, as a quantum harmonic oscillator. The prefactors haven't been checked against measurements, and an error of 0.1 eV in a barrier changes a rate 49-fold at 25 °C and 5.6-fold at 400 °C.", "hopping on the terrace": {"prefactor": "1.2e12, 1.2e12, 1.2e12, 1.2e12 (from vibrations of 1.1, 2.2 and 3.9 THz at the site, and 2.1 and 4.0 THz across the saddle)", "note": "The barrier is under 3 kT from 400 °C in r²SCAN+rVV10 and RPBE. The motion is then no longer by separate hops, and the rate is only a scale.", "PBEsol": "3.7e8, 1.9e9, 1.2e10, 3.3e10", "r²SCAN+rVV10": "3.2e9, 1.1e10, 4.1e10, 8.7e10", "RPBE": "1.5e9, 5.9e9, 2.7e10, 6.3e10", "fastest_over_slowest": "8.8, 5.7, 3.5, 2.6"}, "hopping along the step's foot": {"prefactor": "1.6e12, 1.6e12, 1.6e12, 1.6e12 (from vibrations of 1.6, 2.7 and 3.7 THz at the site, and 2.7 and 3.8 THz across the saddle)", "note": "The barrier is under 3 kT from 250 °C in r²SCAN+rVV10, and from 400 °C in RPBE. The motion is then no longer by separate hops, and the rate is only a scale.", "PBEsol": "6.6e8, 3.2e9, 1.9e10, 5.0e10", "r²SCAN+rVV10": "1.1e10, 3.0e10, 9.3e10, 1.7e11", "RPBE": "3.5e9, 1.2e10, 4.9e10, 1.1e11", "fastest_over_slowest": "16, 9.4, 4.9, 3.5"}, "descending by a hop": {"prefactor": "1.6e12, 1.6e12, 1.6e12, 1.6e12 (from vibrations of 1.3, 2.0 and 3.9 THz at the site, and 1.8 and 3.7 THz across the saddle)", "PBEsol": "1.7e1, 2.8e3, 8.9e5, 2.2e7", "r²SCAN+rVV10": "3.8e-4, 5.2e-1, 2.0e3, 1.9e5", "RPBE": "1.0e3, 7.0e4, 9.0e6, 1.3e8", "fastest_over_slowest": "2.7e6, 1.4e5, 4.6e3, 7.0e2"}, "descending by exchange": {"prefactor": "1.2e12, 1.2e12, 1.2e12, 1.2e12 (assumed to be that for hopping on the terrace, so these rates may be tenfold off or more)", "PBEsol": "4.8e1, 5.9e3, 1.4e6, 3.0e7", "r²SCAN+rVV10": "2.8e4, 9.5e5, 5.3e7, 5.0e8", "RPBE": "9.3e2, 6.3e4, 7.7e6, 1.1e8", "fastest_over_slowest": "5.7e2, 1.6e2, 37, 17"}}, "sites_and_saddles_in_PBEsol": {"terrace site": {"nearest_neighbours_A": "1 V at 2.61, 1 V at 2.62, 1 V at 2.87, 1 V at 2.93", "distance_beyond_the_edge's_row_A": -3.57, "height_over_the_edge's_row_A": 2.23, "most_displaced_atom_of_the_slab": "V, by 0.07 Å", "adatom's_Bader_charge_e": -0.44, "adatom's_Hirshfeld_moment_muB_along_the_top_layer's": 0.0, "change_in_the_work_function_eV": -0.25, "atoms_around_the_adatom_A": "Ag 0.00 0.00 0.00; V 0.95 0.83 -2.28; V -0.88 -1.67 -1.83; V -1.63 0.77 -2.24; V 1.69 -1.58 -1.81; V 0.04 -0.75 -4.00; V 0.12 3.13 -2.63; V -3.38 -1.63 -1.83; V -0.01 -3.91 -1.50"}, "saddle on the terrace": {"energy_over_the_terrace_site_eV": 0.208, "nearest_neighbours_A": "1 V at 2.57, 1 V at 2.59", "distance_beyond_the_edge's_row_A": -3.55, "height_over_the_edge's_row_A": 2.28, "most_displaced_atom_of_the_slab": "V, by 0.10 Å", "adatom's_Bader_charge_e": -0.41, "adatom's_Hirshfeld_moment_muB_along_the_top_layer's": 0.0, "change_in_the_work_function_eV": -0.24, "adatom's_rough_share_of_the_motion_along_the_path": 0.96, "atoms_around_the_adatom_A": "Ag 0.00 0.00 0.00; V -0.42 0.85 -2.38; V 0.46 -1.67 -1.92; V -2.07 -1.58 -1.82; V 2.13 0.79 -2.26; V -2.94 0.80 -2.31; V 2.98 -1.61 -1.87"}, "site at the brink": {"energy_over_the_terrace_site_eV": 0.157, "nearest_neighbours_A": "1 V at 2.63, 1 V at 2.66, 1 V at 2.80, 1 V at 2.96", "distance_beyond_the_edge's_row_A": -1.13, "height_over_the_edge's_row_A": 2.17, "most_displaced_atom_of_the_slab": "V, by 0.15 Å", "adatom's_Bader_charge_e": -0.46, "adatom's_Hirshfeld_moment_muB_along_the_top_layer's": 0.0, "change_in_the_work_function_eV": -0.19, "atoms_around_the_adatom_A": "Ag 0.00 0.00 0.00; V 1.05 0.85 -2.25; V -0.67 -1.67 -1.95; V -1.53 0.77 -2.21; V 1.86 -1.40 -1.83; V -3.20 -1.43 -1.88; V 0.19 -0.76 -4.00; V 0.22 3.15 -2.66"}, "saddle of the descent by a hop": {"energy_over_the_terrace_site_eV": 0.804, "nearest_neighbours_A": "2 V at 2.61", "distance_beyond_the_edge's_row_A": 1.13, "height_over_the_edge's_row_A": 1.99, "most_displaced_atom_of_the_slab": "V, by 0.07 Å", "adatom's_Bader_charge_e": -0.36, "adatom's_Hirshfeld_moment_muB_along_the_top_layer's": 0.0, "change_in_the_work_function_eV": -0.1, "adatom's_rough_share_of_the_motion_along_the_path": 0.97, "atoms_around_the_adatom_A": "Ag 0.00 0.00 0.00; V 1.30 0.75 -2.13; V -1.24 0.76 -2.17; V 0.49 -0.87 -3.75; V 0.45 3.04 -2.47; V -2.08 -0.88 -3.77; V 3.80 0.74 -2.16; V -3.79 0.71 -2.20"}, "saddle of the descent by exchange": {"energy_over_the_terrace_site_eV": 0.772, "nearest_neighbours_A": "1 V at 2.67, 1 V at 2.71, 1 V at 2.78, 1 V at 2.81, 1 V at 2.94, 1 V at 3.20", "distance_beyond_the_edge's_row_A": -0.49, "height_over_the_edge's_row_A": 1.4, "most_displaced_atom_of_the_slab": "V, by 1.77 Å, with its neighbours 1 V at 2.21, 1 V at 2.30 Å", "adatom's_Bader_charge_e": -0.63, "adatom's_Hirshfeld_moment_muB_along_the_top_layer's": 0.03, "change_in_the_work_function_eV": -0.04, "adatom's_rough_share_of_the_motion_along_the_path": 0.25, "atoms_around_the_adatom_A": "Ag 0.00 0.00 0.00; V -1.12 1.74 -1.68; V 0.16 -2.46 -1.12; V 1.52 1.71 -1.58; V 2.41 -0.70 -1.28; V -2.49 -0.66 -1.42; V 0.62 -0.01 -3.14; V -1.07 -2.33 -2.94; V -1.92 0.10 -3.42; V 1.59 -2.38 -2.92"}, "site at the step's foot": {"energy_over_the_terrace_site_eV": -0.313, "nearest_neighbours_A": "1 V at 2.63, 1 V at 2.69, 1 V at 2.77, 1 V at 2.92, 1 V at 2.96, 1 V at 3.00", "distance_beyond_the_edge's_row_A": 2.48, "height_over_the_edge's_row_A": 0.26, "most_displaced_atom_of_the_slab": "V, by 0.17 Å", "adatom's_Bader_charge_e": -0.57, "adatom's_Hirshfeld_moment_muB_along_the_top_layer's": 0.01, "change_in_the_work_function_eV": -0.03, "atoms_around_the_adatom_A": "Ag 0.00 0.00 0.00; V 0.89 0.81 -2.34; V -0.83 -1.71 -1.90; V -0.88 2.54 -0.67; V -1.71 0.76 -2.25; V 1.63 2.37 -0.70; V 1.75 -1.59 -1.84; V 0.02 -0.76 -4.08; V 3.38 0.80 -2.29; V -3.37 -1.60 -1.85; V -3.41 2.30 -0.75"}, "saddle along the step's foot": {"energy_over_the_terrace_site_eV": -0.113, "nearest_neighbours_A": "1 V at 2.62, 1 V at 2.65, 1 V at 2.71", "distance_beyond_the_edge's_row_A": 2.53, "height_over_the_edge's_row_A": 0.35, "most_displaced_atom_of_the_slab": "V, by 0.17 Å", "adatom's_Bader_charge_e": -0.5, "adatom's_Hirshfeld_moment_muB_along_the_top_layer's": 0.01, "change_in_the_work_function_eV": -0.05, "adatom's_rough_share_of_the_motion_along_the_path": 0.97, "atoms_around_the_adatom_A": "Ag 0.00 0.00 0.00; V -0.55 0.82 -2.43; V 0.41 -1.66 -2.03; V 0.29 2.57 -0.80; V 2.02 0.83 -2.34; V -2.14 -1.54 -1.91; V -2.20 2.28 -0.84; V 2.80 2.46 -0.76; V 2.94 -1.58 -1.93; V -3.12 0.82 -2.43"}}, "clean_surface": {"work_function_eV": {"PBEsol": 4.48, "r²SCAN+rVV10": 4.45, "RPBE": 4.24}, "largest_Hirshfeld_moment_of_an_atom_muB": {"PBEsol": 0.64, "r²SCAN+rVV10": 2.31, "RPBE": 1.67}}, "free_atom": {"moment_muB": {"PBEsol": 1.0, "r²SCAN+rVV10": 1.0, "RPBE": 1.0}}, "notes_on_the_results": {"doubts": ["For the terrace site and saddle of the descent by exchange, the program warned in r²SCAN+rVV10 that a lower magnetic order may exist.", "For the clean slab, the program warned in RPBE of saddle point."]}, "run_times": ["r²SCAN+rVV10 relaxation of a bulk metal in the DFT code (1 atoms): 10 s on 8 vCPUs (AMD EPYC).", "r²SCAN+rVV10 relaxation of a clean slab (80 atoms): 12,886 s on 16 vCPUs (AMD EPYC).", "PBEsol relaxation of a bulk metal in the DFT code (1 atoms): 11 s on 8 vCPUs (AMD EPYC).", "PBEsol relaxation of a clean slab, 2 runs (80 atoms): 578 to 2,533 s each on 16 vCPUs (Intel Xeon).", "search for sites and paths on the learned potential PET-OMat-S v1.0.0 (81 atoms): 263 s on 8 vCPUs (AMD EPYC).", "PBEsol single points that steer the search in the DFT code, 14 runs (81 atoms): 13 to 25 s each on one H100.", "search for sites and paths on the learned potential PET-MAD-S v1.6.0, corrected to the DFT points so far, 3 runs (81 atoms): 181 to 691 s each on 8 vCPUs (AMD EPYC, Intel Xeon).", "PBEsol points that settle a minimum, and its search for lower states, in the DFT code, 3 runs (81 atoms): 53 to 76 s each on one H100.", "PBEsol points that settle a saddle, and its search for lower states, in the DFT code, 4 runs (81 atoms): 58 to 69 s each on one H100.", "PBEsol single point of a clean slab, with the search for lower states, in the DFT code (80 atoms): 1,131 s on 16 vCPUs (Intel Xeon 6975P-C).", "PBEsol states of a free atom in the DFT code (1 atoms): 9 s on 8 vCPUs (AMD EPYC).", "PBEsol single points for the adatom's vibrations in the DFT code, 6 runs (81 atoms): 31 to 41 s each on one H100.", "r²SCAN+rVV10 single point of a clean slab, with the search for lower states, in the DFT code (80 atoms): 1,281 s on 16 vCPUs (AMD EPYC 9755).", "r²SCAN+rVV10 states of a free atom in the DFT code (1 atoms): 28 s on 8 vCPUs (AMD EPYC).", "r²SCAN+rVV10 points that settle a minimum, and its search for lower states, in the DFT code, 3 runs (81 atoms): 71 to 187 s each on one H100.", "r²SCAN+rVV10 points that settle a saddle, and its search for lower states, in the DFT code, 4 runs (81 atoms): 78 to 194 s each on one H100.", "RPBE relaxation of a bulk metal in the DFT code (1 atoms): 10 s on 8 vCPUs (AMD EPYC).", "RPBE relaxation of a clean slab, 2 runs (80 atoms): 607 to 1,824 s each on 16 vCPUs (AMD EPYC 9755, Intel Xeon 6975P-C).", "RPBE single point of a clean slab, with the search for lower states, in the DFT code (80 atoms): 1,165 s on 16 vCPUs (Intel Xeon 6975P-C).", "RPBE states of a free atom in the DFT code (1 atoms): 10 s on 8 vCPUs (AMD EPYC).", "RPBE points that settle a minimum, and its search for lower states, in the DFT code, 3 runs (81 atoms): 71 to 96 s each on one H100.", "RPBE points that settle a saddle, and its search for lower states, in the DFT code, 4 runs (81 atoms): 82 to 167 s each on one H100."]}